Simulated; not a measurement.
{"formula": "BaLaZnNbO6", "space_group": "P1", "property": "Raman spectrum", "method": {"name": "harmonic modes at Γ, from force constants, Born charges and Raman tensors by perturbation theory in r²SCAN, with Placzek's formula for a powder's areas at 532 nm and 300 K, off resonance", "program": "The DFT code, with our own scripts for the modes, their symmetries and their areas", "known_error": "In our tests on 40 insulators, half of 110 measured Raman lines were met within 1.4%, and nine in ten within 7%; the line of largest area was the one that is measured strongest in 8 of 10 crystals (whose spectra we took from memory), and no efficiency was set against a measured one."}, "notes": ["Strongest means of largest area. Widths aren't calculated, and a narrow line may stand taller.", "Only a few kinds of bond are examined in naming a mode's motion, so it may also stretch others.", "Polar modes are given at their transverse frequencies, with only the Raman area that is scattered within about 15 cm⁻¹ of those. Their longitudinal and oblique waves scatter at other frequencies, and are left out of the lines, the total and the shares.", "Stability away from Γ wasn't calculated.", "The remaining notes are on the crystal's structure and ground state.", "In a wide-gap oxide of Ti, V, Nb, Ta, Mo or W, the gap in r²SCAN is typically 0 to 15% below the measured edge of absorption, by our tests."], "caution": "Some of these results are doubtful; see the notes after them.", "structure": {"cell": {"a": 5.718, "b": 5.698, "c": 5.699, "alpha": 90.37, "beta": 119.58, "gamma": 119.59}, "sites": [["Ba", "1a", 0, 0, 0], ["La", "1a", 0.0017, 0.5115, 0.4882], ["Zn", "1a", 0.501, 0.252, 0.7488], ["Nb", "1a", 0.5011, 0.7489, 0.2511], ["O", "1a", 0.0156, 0.5226, 0.0445], ["O", "1a", 0.464, 0.537, 0.5268], ["O", "1a", 0.4663, 0.9262, 0.951], ["O", "1a", 0.5001, 0.4632, 0.0548], ["O", "1a", 0.5777, 0.079, 0.4828], ["O", "1a", 0.9879, 0.955, 0.4862]], "relaxed_in": "r²SCAN", "starting_structure": "a calculated one from the Alexandria database"}, "values": {"lines_allowed_by_symmetry": 27, "strongest_line_cm-1": 752, "strongest_line_percent_of_area": 20, "strongest_line_efficiency_1e-9_per_cm_per_sr": 210, "total_efficiency_1e-9_per_cm_per_sr": 1100, "lines": [{"frequency_cm-1": 88, "symmetry": "A", "area_percent_of_strongest": 84, "kinetic_energy_and_motion": "O 75%, La 21%"}, {"frequency_cm-1": 95, "symmetry": "A", "area_percent_of_strongest": 64, "kinetic_energy_and_motion": "O 88%"}, {"frequency_cm-1": 113, "symmetry": "A", "area_percent_of_strongest": 44, "kinetic_energy_and_motion": "La 70%, Ba 15%"}, {"frequency_cm-1": 127, "symmetry": "A", "area_percent_of_strongest": 29, "kinetic_energy_and_motion": "La 52%, O 25%, Ba 20%"}, {"frequency_cm-1": 141, "symmetry": "A", "area_percent_of_strongest": 16, "kinetic_energy_and_motion": "Ba 44%, La 36%, O 17%"}, {"frequency_cm-1": 141, "symmetry": "A", "area_percent_of_strongest": 7, "kinetic_energy_and_motion": "Ba 57%, Zn 17%"}, {"frequency_cm-1": 144, "symmetry": "A", "area_percent_of_strongest": 8, "kinetic_energy_and_motion": "Ba 37%, Zn 27%, La 15%"}, {"frequency_cm-1": 155, "symmetry": "A", "area_percent_of_strongest": 4, "kinetic_energy_and_motion": "Zn 51%, Ba 29%"}, {"frequency_cm-1": 172, "symmetry": "A", "area_percent_of_strongest": 6, "kinetic_energy_and_motion": "Zn 55%, O 36%; stretches Zn–O"}, {"frequency_cm-1": 176, "symmetry": "A", "area_percent_of_strongest": 9, "kinetic_energy_and_motion": "Zn 51%, O 36%"}, {"frequency_cm-1": 192, "symmetry": "A", "area_percent_of_strongest": 7, "kinetic_energy_and_motion": "O 44%, Zn 40%"}, {"frequency_cm-1": 245, "symmetry": "A", "area_percent_of_strongest": 3, "kinetic_energy_and_motion": "O 98%"}, {"frequency_cm-1": 248, "symmetry": "A", "area_percent_of_strongest": 6, "kinetic_energy_and_motion": "O 96%"}, {"frequency_cm-1": 251, "symmetry": "A", "area_percent_of_strongest": 5, "kinetic_energy_and_motion": "O 95%"}, {"frequency_cm-1": 305, "symmetry": "A", "area_percent_of_strongest": 6, "kinetic_energy_and_motion": "Nb 50%, O 44%"}, {"frequency_cm-1": 307, "symmetry": "A", "area_percent_of_strongest": 6, "kinetic_energy_and_motion": "Nb 54%, O 42%"}, {"frequency_cm-1": 316, "symmetry": "A", "area_percent_of_strongest": 5, "kinetic_energy_and_motion": "Nb 54%, O 41%"}, {"frequency_cm-1": 328, "symmetry": "A", "area_percent_of_strongest": 6, "kinetic_energy_and_motion": "O 88%"}, {"frequency_cm-1": 397, "symmetry": "A", "area_percent_of_strongest": 24, "kinetic_energy_and_motion": "O 99%"}, {"frequency_cm-1": 408, "symmetry": "A", "area_percent_of_strongest": 26, "kinetic_energy_and_motion": "O 100%"}, {"frequency_cm-1": 416, "symmetry": "A", "area_percent_of_strongest": 24, "kinetic_energy_and_motion": "O 100%"}, {"frequency_cm-1": 481, "symmetry": "A", "area_percent_of_strongest": 8, "kinetic_energy_and_motion": "O 100%; stretches Nb–O and Zn–O"}, {"frequency_cm-1": 482, "symmetry": "A", "area_percent_of_strongest": 9, "kinetic_energy_and_motion": "O 99%; stretches Nb–O and Zn–O"}, {"frequency_cm-1": 522, "symmetry": "A", "area_percent_of_strongest": 1, "kinetic_energy_and_motion": "O 94%; stretches Nb–O and Zn–O"}, {"frequency_cm-1": 534, "symmetry": "A", "area_percent_of_strongest": "<1", "kinetic_energy_and_motion": "O 94%; stretches Nb–O and Zn–O"}, {"frequency_cm-1": 552, "symmetry": "A", "area_percent_of_strongest": "<1", "kinetic_energy_and_motion": "O 96%; stretches Nb–O and Zn–O"}, {"frequency_cm-1": 752, "symmetry": "A", "area_percent_of_strongest": 100, "kinetic_energy_and_motion": "O 100%; stretches Nb–O and Zn–O"}], "optical_modes_by_where_symmetry_allows_them": {"Raman and infrared": "27A"}, "mean_electronic_permittivity": 4.82}, "ground_state": {"method": "r²SCAN", "program": "dft", "energy_above_hull_meV_per_atom": 42, "magnetic_order": "none"}, "notes_on_the_results": {"notes": ["The line at 88 cm⁻¹ is 84% as strong as the strongest, so a small error could make them change places.", "In the vibration at 752 cm⁻¹, with the largest move of an atom taken as 0.1 Å, the first-order changes of length include +0.07 to +0.10 Å for Nb–O (1.97 to 2.02 Å long, and changing most at 1.97), −0.10 to −0.07 Å for Zn–O (2.09 to 2.17 Å long, and changing most at 2.12) and −0.02 to −0.01 Å for La–O (2.44 to 2.57 Å long, and changing most at 2.53).", "For the three strongest lines, the sites with at least 15% of the kinetic energy are: O4 (21%), O3 (18%), O1 (18%) and O6 (17%) in the A line at 752 cm⁻¹; O1 (25%), La (21%), O6 (17%) and O3 (16%) in the A line at 88 cm⁻¹; O6 (27%) and O4 (24%) in the A line at 95 cm⁻¹. An element's sites are numbered in the structure's order."]}, "run_times": {"this_property": ["r²SCAN DFPT Γ-point phonons, permittivity and Born charges with their ground state (10 atoms, 4×4×4 k-mesh, further k-points of its own for the field's response): 39 s on 16 vCPUs (Intel Xeon).", "r²SCAN DFPT Raman tensors and χ⁽²⁾ with their ground state (10 atoms, 3×3×3 k-mesh, 5×5×5 k-mesh for the density and further k-points of its own for the field's response): 2.5 min on 16 vCPUs (Intel Xeon).", "Together these used 51 vCPU-minutes."]}}